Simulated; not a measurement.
{"formula": "Mg4Pd5Zn", "space_group": "P4/mmm", "property": "relaxed structure and formation energy", "method": {"name": "r²SCAN", "program": "dft", "known_error": "On alloys and other crystals with few anions or none in our tests, it missed measured formation enthalpies by 0.05 eV per atom and volumes by 1.5% on average. Its competing phases and elements may have used any of our builds. Put on one zero, their energies agreed within 0.13 meV per atom in nine of ten, but about one magnetic run in fifty ended in another state."}, "notes": ["A learned potential took the relaxation's first steps, and DFT finished it. No distortion of lower symmetry was looked for, except any that an order of spins or orbitals brings, so the crystal may be unstable against one.", "The hull is built from a list of measured and predicted phases of these elements, in the same method. Most of those were relaxed by a learned potential and then loosely by DFT, which in a few left the potential's cell as it was.", "In our tests the cohesive energies of 22 transition metals missed by 0.4 eV per atom on average, and a compound carries its elements' errors in proportion.", "The states at the Fermi level are averaged over about 0.1 eV.", "A label such as Mg1 counts that element's sites, in the structure's order.", "The formation energy is relative to hcp Mg, fcc Pd (ferromagnetic in r²SCAN, unlike the real metal; the moments lower that metal by about 10 meV per Pd atom) and hcp Zn.", "Our list of phases has no other structure of this formula, so none was compared."], "values": {"formation_energy_eV_per_atom": -0.695, "energy_above_hull_meV_per_atom": 4, "cohesive_energy_eV_per_atom": 3.58, "band_gap_eV": 0.0, "states_at_fermi_level_per_eV_per_atom": 0.3, "unenhanced_sommerfeld_coefficient_mJ_per_K2_per_mol_of_atoms": 0.7, "density_g_per_cm3": 7.53, "volume_Å3_per_atom": 15.31, "magnetic_order": "none", "dimensions_of_bonding": 3, "is_polar": false, "nearest_neighbours_Å": {"Pd–Zn": 2.63, "Mg–Pd": 2.73}, "neighbours": {"Mg1": "8 Pd at 2.74 Å and 4 Mg at 3.02 Å", "Mg2": "8 Pd (4 at 2.73 and 4 at 2.75 Å) and 4 Mg at 3.02 Å", "Pd1": "8 Mg at 2.74 Å and 4 Pd at 3.02 Å", "Pd2": "8 Mg (4 at 2.73 and 4 at 2.74 Å) and 4 Pd at 3.02 Å", "Pd3": "4 Zn at 2.63 Å, 4 Mg at 2.75 Å and 5 Pd (4 at 3.02 and 1 at 3.06 Å)", "Zn": "8 Pd at 2.63 Å and 4 Zn at 3.02 Å"}, "shortest_distances_of_other_pairs_Å": {"Mg–Zn": 3.25}, "lowest_mixture_of_other_formulas": [{"formula": "MgPd", "space_group": "Pm-3m", "share_of_atoms": 0.6, "formation_energy_eV_per_atom": -0.717, "structure_is_from": "the Materials Project"}, {"formula": "MgPd2Zn", "space_group": "P4/mmm", "share_of_atoms": 0.4, "formation_energy_eV_per_atom": -0.67, "structure_is_from": "OQMD"}], "energy_above_that_mixture_meV_per_atom": 4}, "structure": {"cell": {"a": 3.023, "c": 16.76}, "sites": [["Mg", "2g", 0, 0, 0.1021], ["Mg", "2g", 0, 0, 0.3059], ["Pd", "1c", 0.5, 0.5, 0], ["Pd", "2h", 0.5, 0.5, 0.2044], ["Pd", "2h", 0.5, 0.5, 0.4087], ["Zn", "1b", 0, 0, 0.5]], "relaxed_in": "r²SCAN", "before_relaxation": {"source": "a calculated one from the Alexandria database", "space_group": "P4/mmm", "cell": {"a": 3.215, "c": 15.215}, "sites": [["Mg", "2g", 0, 0, 0.1016], ["Mg", "2g", 0, 0, 0.3043], ["Pd", "1c", 0.5, 0.5, 0], ["Pd", "2h", 0.5, 0.5, 0.2029], ["Pd", "2h", 0.5, 0.5, 0.4057], ["Zn", "1b", 0, 0, 0.5]]}}, "notes_on_the_results": {"notes": ["No lower state came from starting with parallel spins."]}, "run_times": {"relaxation_and_ground_state": ["The learned potential PET-MAD, first guess at the structure, which DFT may not use (10 atoms): 18 s on 4 vCPUs (AMD EPYC).", "r²SCAN single point, 5 runs (10 atoms): from 9 s (50 k-points, spin-polarised) to 24 s (256 k-points, spin-polarised, light settings) on 4 vCPUs (Intel Xeon), summing to 86 s.", "r²SCAN relaxation, 3 runs (10 atoms): from 11 s (512 k-points, 6 steps) to 14 s (288 k-points, 2 steps) on 16 vCPUs, summing to 37 s.", "r²SCAN single point with band energies (10 atoms, 324 k-points, bands at 162 k-points): 6 s on 16 vCPUs (AMD EPYC).", "Together these used 18 vCPU-minutes."]}}